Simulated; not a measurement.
{"formula": "WNiP2", "space_group": "P6_3/mmc", "property": "orbital make-up of the electronic states", "method": {"name": "r²SCAN, with Löwdin's projections of the states", "program": "our DFT code", "known_error": "In our tests on 61 crystals, our DFT code and VASP agreed within 0.05 eV on a centre and 1 point on a share nine times in ten, but another choice of orbitals often changes a share by 10 to 60% of itself, and typically moves a centre by 0.1 eV, or by 0.3 for an early metal's d and 0.7 for a metal's p."}, "notes": ["Our DFT code projects the states on free atoms' orbitals, made orthogonal by Löwdin's method, and our own script averages over energy, so counts and shares are approximate.", "A shell's centre is the mean energy of the middle 80% of its filled states, over all its element's atoms, and its marks are the means around their 10% and 90% points. Its count includes its share of the bonds, so a formally empty shell has one too.", "Energies are from the Fermi level, and states are counted down to −12 eV, or −17 for W 5d and P 3p. A shell may have gaps between its marks, so its centre is a mean and needn't be a level. Weight in a distant band can pull a mark far out, and the centre too.", "Densities of states are of both spins, and are converged to about 5%, except beside narrow peaks and in dips. Those at the Fermi level are averaged over about 0.1 eV, so beside a steep edge they take in its tail.", "The rest of the states lies in shells that aren't named, such as most elements' outer s, or in no orbital, as between the atoms. Most metals' empty p shells aren't projected on, so their neighbours' counts and shares take in part of that weight.", "These states are calculated without spin–orbit coupling, which would split W 5d."], "caution": "The crystal's structure or ground state is in some doubt; see the notes after the results.", "structure": {"cell": {"a": 3.334, "c": 11.163}, "sites": [["W", "2b", 0, 0, 0.25], ["Ni", "2a", 0, 0, 0], ["P", "4f", "1/3", "2/3", 0.1129]], "relaxed_in": "r²SCAN", "starting_structure": "a calculated one from the Materials Project"}, "values": {"filled_shells": {"W 5d": {"electrons_per_atom": 5.2, "centre_eV": -3.88, "lower_mark_eV": -8.8, "upper_mark_eV": -1.3}, "Ni 3d": {"electrons_per_atom": 8.8, "centre_eV": -3.12, "lower_mark_eV": -5.3, "upper_mark_eV": -1.5}, "P 3p": {"electrons_per_atom": 3.6, "centre_eV": -5.2, "lower_mark_eV": -8.0, "upper_mark_eV": -2.0}}, "states_at_the_fermi_level_per_eV_per_atom": 0.24, "mean_states_per_eV_per_atom_in_ranges_from_the_fermi_level": {"−1.5 to 0 eV": 0.35, "−0.3 to 0 eV": 0.2, "0 to 0.3 eV": 0.27, "0 to 1.5 eV": 0.39}, "shares_at_the_fermi_level_percent": {"W 5d": 31, "Ni 3d": 31, "P 3p": 26, "the rest": 12}, "states_at_the_fermi_level_per_eV_per_atom_of_its_element": {"W 5d": 0.3, "Ni 3d": 0.3, "P 3p": 0.12}}, "ground_state": {"method": "r²SCAN", "program": "our DFT code", "energy_above_hull_meV_per_atom": 0, "magnetic_order": "none"}, "notes_on_the_results": {"notes": ["Within 1.5 eV of the Fermi level the density of states, per eV and atom and averaged over about 0.1 eV, is highest (0.52) at the lower end of that range. Within 1.5 eV of the Fermi level it is lowest (0.18) at −0.20 eV.", "The remaining notes are on the crystal's structure and ground state.", "Learned potentials relaxed some other structures of this formula and put them higher, and DFT didn't calculate them, so one may still be lower."]}, "run_times": {"this_property": ["Our DFT code, r²SCAN single point with density of states (8 atoms, 576 k-points, 3,174-point k-mesh for the density of states): 25 s on 4 vCPUs (AMD EPYC)."]}}